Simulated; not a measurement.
{"formula": "RbLiThTe3", "space_group": "Cmcm", "property": "electric field gradients and quadrupole couplings", "method": {"name": "r²SCAN+rVV10", "program": "dft", "known_error": "In our tests on 74 crystals, 83 quadrupole couplings of various elements lay typically 10% from the measured ones, and within 25% four times in five, though small ones can be far off."}, "notes": ["The gradients are for atoms at rest. Vzz is the tensor's principal value of largest size. A coupling is the size of eQVzz/h, for the isotope's tabulated quadrupole moment Q (Stone, IAEA, INDC(NDS)-0833, 2021). A site's number counts its element's sites in the structure's order.", "Spin–orbit coupling is left out, which can move the gradients at and beside Th and Te. In our tests it moved some heavy elements' by next to nothing, and Bi's in Bi₂Se₃ by over half.", "We haven't compared a gradient at Th with measurement, so the known error doesn't cover it.", "The remaining notes are on the crystal's structure and ground state.", "The gap in r²SCAN+rVV10 is typically 20 to 30% too narrow, by our tests.", "With spin–orbit coupling a gap in r²SCAN+rVV10 is usually too narrow, so it needn't be nearer the real one than the gap without."], "caution": "Some of these results are doubtful; see the notes after them.", "values": {"sites": {"Rb": {"Vzz_1e21_V_per_m2": -0.3, "asymmetry": 0.94, "isotope": "87Rb", "quadrupole_coupling_size_MHz": 0.981, "highest_NQR_line_MHz": 0.558}, "Li": {"Vzz_1e21_V_per_m2": -0.037, "asymmetry": 0.57, "Vzz_axis": "along c", "isotope": "7Li", "quadrupole_coupling_size_MHz": 0.035, "highest_NQR_line_MHz": 0.019}, "Th": {"Vzz_1e21_V_per_m2": -7.45, "asymmetry": 0.96, "isotope": "229Th", "quadrupole_coupling_size_MHz": 560, "highest_NQR_line_MHz": 149}, "Te1": {"Vzz_1e21_V_per_m2": 0.52, "asymmetry": 0.46}, "Te2": {"Vzz_1e21_V_per_m2": 3.64, "asymmetry": 0.44}}}, "structure": {"cell": {"a": 4.582, "b": 15.536, "c": 11.92}, "sites": [["Rb", "4c", 0, 0.2553, 0.25], ["Li", "4c", 0, 0.5376, 0.25], ["Th", "4a", 0, 0, 0], ["Te", "4c", 0, 0.938, 0.25], ["Te", "8f", 0, 0.3681, 0.5541]], "relaxed_in": "r²SCAN+rVV10", "starting_structure": "a calculated one from the Open Quantum Materials Database"}, "ground_state": {"method": "r²SCAN+rVV10", "program": "dft", "energy_above_hull_meV_per_atom": 0, "magnetic_order": "none"}, "notes_on_the_results": {"notes": ["Where the asymmetry is near 1, Vzz's sign and axis say little."]}, "run_times": {"this_property": ["r²SCAN+rVV10 single point with electric field gradients (12 atoms, 96 k-points): 51 s on 4 vCPUs (Intel Xeon)."]}}